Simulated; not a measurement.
{"formula": "La2Zr2O7", "space_group": "Fd-3m", "property": "the elastic constants, and the bulk, shear and Young's moduli", "method": {"name": "small strains, starting from the crystal as relaxed in r²SCAN+rVV10", "program": "our DFT code", "run_in": "r²SCAN+rVV10", "as_run": ["Our DFT code strained the relaxed crystal, in r²SCAN+rVV10."], "in_general": "The cell is strained slightly along each independent direction, its atoms are relaxed, and the elastic constants are read from the stresses, in the ground state's own method and magnetic order. The moduli are Hill's means for a dense polycrystal at 0 K. They say how a perfect crystal gives at first, and nothing of when it yields or breaks. Our DFT code, VASP or ABINIT gives the forces and stresses, and our own scripts fit the constants to them. Outside our DFT code they also relax the atoms, and they correct VASP's stress for its cutoff."}, "notes": ["Our DFT code strained the relaxed crystal, in r²SCAN+rVV10."], "structure": {"origin_choice": 2, "cell": {"a": 10.786}, "sites": [["La", "16c", 0, 0, 0], ["Zr", "16d", 0.5, 0.5, 0.5], ["O", "8a", 0.125, 0.125, 0.125], ["O", "48f", 0.4181, 0.125, 0.125]], "relaxed_in": "r²SCAN+rVV10", "starting_structure": "a measured one from the Crystallography Open Database"}, "values": {"bulk_modulus_in_GPa": 173, "shear_modulus_in_GPa": 90, "Young's_modulus_in_GPa": 231}, "notes_on_the_results": {"notes": ["Elastic constants in GPa (atoms relaxed under strains of about 1%): C₁₁ = 286, C₁₂ = 117, C₄₄ = 94.9.", "A polycrystal, by Hill's mean: bulk modulus 173 GPa, shear modulus 90.4 GPa, Young's modulus 231 GPa, Poisson's ratio 0.28."]}, "run_times": {"this_calculation": ["Our DFT code, r²SCAN+rVV10 relaxation in a fixed cell for the elastic constants, 2 runs (22 atoms, 4×4×4 k-mesh, 3 steps): 23 to 46 s each on 4 vCPUs."]}}